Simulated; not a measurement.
{"formula": "LiYSiO4", "space_group": "P2_1/c", "property": "band gap under pressure", "method": {"name": "r²SCAN, from cells of slightly less and more volume with the shape and atoms relaxed, at 0 K", "program": "dft", "known_error": "In our tests of r²SCAN on nine mostly stiff crystals without moments, the gap's dE/d ln V was on average 1.0 eV from the measured one and its dE/dP 7 meV per GPa, though a soft crystal's error per GPa can be many times that."}, "notes": ["The remaining notes are on the crystal's structure and ground state.", "The gap in r²SCAN is typically 20 to 30% too narrow, by our tests."], "values": {"gap_slope_with_pressure_meV_per_GPa": 43.1, "gap_slope_with_log_volume_eV": -5.13, "least_direct_gap_slope_with_log_volume_eV": -5.13, "hydrostatic_bulk_modulus_GPa": 119}, "structure": {"cell": {"a": 5.405, "b": 6.181, "c": 10.835, "beta": 113.59}, "sites": [["Li", "4e", 0.0799, 0.1337, 0.4305], ["Y", "4e", 0.4465, 0.6177, 0.6523], ["Si", "4e", 0.0947, 0.6512, 0.3588], ["O", "4e", 0.1843, 0.6633, 0.9747], ["O", "4e", 0.2252, 0.0713, 0.9447], ["O", "4e", 0.2312, 0.1402, 0.2236], ["O", "4e", 0.2393, 0.6613, 0.2518]], "relaxed_in": "r²SCAN", "starting_structure": "a calculated one from the Materials Project"}, "ground_state": {"method": "r²SCAN", "program": "dft", "energy_above_hull_meV_per_atom": 0, "band_gap_eV": 5.87, "magnetic_order": "none"}, "notes_on_the_results": {"notes": ["With 2% less and more volume (steps of 0.02 in ln V), and the shape and atoms relaxed, the pressure changes by +2.49 and −2.28 GPa, which is a bulk modulus of 119 GPa. Each 1% of volume changes a by 0.24%, b by 0.40% and c by 0.36%, and the angles too.", "The r²SCAN gap changes by +103 meV when squeezed and by −103 meV when stretched, so dE/d ln V is −5.13 eV and dE/dP is 43.1 meV per GPa.", "The gap stays direct, so the least direct gap has nearly the same slope."]}, "run_times": {"this_property": ["r²SCAN relaxation in a fixed cell, 7 runs (28 atoms, 120 k-points): from 19 s (2 steps) to 28 s (5 steps) on 16 vCPUs (AMD EPYC), summing to 2.7 min.", "r²SCAN single point with band energies, 3 runs (28 atoms, bands at 80 k-points): from 13 s (36 k-points) to 14 s (30 k-points) on 16 vCPUs (AMD EPYC), summing to 41 s.", "Together these used 54 vCPU-minutes."]}}